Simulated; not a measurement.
{"formula": "MgMn2Au8", "space_group": "C2/m", "property": "magnetocrystalline anisotropy and orbital moments", "method": {"name": "r²SCAN with spin–orbit coupling, in the projected form, by second variation, summed by tetrahedra", "program": "dft", "known_error": "On 20 ferromagnetic metals in our tests, given their measured structures and orders, it had the measured easy direction for 16 and the anisotropy constant within a factor of two for 10, but another order can reverse its sign. r²SCAN has no unique form for spins that can tilt. On 60 random magnets with small cells, in the DFT code but with smearing, older PAW data and coarser k-meshes, the spin–orbit part in its multicollinear form, which we trust less, differed from the projected form's by a median of 21%, and had the other sign for 6. In the projected form, second variation came within 10% of self-consistent runs for 56 of the 58 of those that had both."}, "notes": ["In the calculated order, spins are opposed in all of the Mn–Mn pairs at 3.03 Å and in none at 4.09 Å. The real crystal's pattern can be another.", "The anisotropy is for 0 K, and includes the dipolar energy. We haven't tested the orbital moments against measurements.", "An element's sites are numbered as they come in the structure.", "The remaining notes are on the crystal's structure and ground state.", "r²SCAN can give a metal moments that are too large, or that the real one lacks, and can choose the wrong order."], "caution": "The crystal's structure or ground state is in some doubt; see the notes after the results.", "structure": {"cell": {"a": 14.651, "b": 4.089, "c": 6.555, "beta": 107.27}, "sites": [["Mg", "2a", 0, 0, 0], ["Mn", "4i", 0.2764, 0, 0.3563], ["Au", "4i", 0.0997, 0, 0.451], ["Au", "4i", 0.1804, 0, 0.9109], ["Au", "4i", 0.3591, 0, 0.8091], ["Au", "4i", 0.4558, 0, 0.272]], "relaxed_in": "r²SCAN", "starting_structure": "a calculated one from the Alexandria database"}, "values": {"anisotropy_constant_MJ_per_m3": 0.17, "anisotropy_energy_meV_per_magnetic_atom": 0.097, "easy_axis": "b", "hard_axis": "[0.61 0 1]", "direction_is_clear_of_the_k_point_error": false, "orbital_moments_μB": {"spins along b": {"Mn": -0.003, "Au1": 0.003, "Au3": 0.005, "Au4": 0.007}, "spins along [1 0 −4]": {"Mn": -0.006, "Au1": 0.008, "Au3": 0.007, "Au4": 0.005}}}, "ground_state": {"method": "r²SCAN", "program": "dft", "energy_above_hull_meV_per_atom": 20, "magnetic_order": "antiferromagnetic"}, "notes_on_the_results": {"notes": ["Spin–orbit coupling is added to the collinear state by second variation. In r²SCAN the spin moments within atomic spheres are Mn ±4.26 μB.", "The easiest direction comes out as b. Spins along [1 0 −4] cost 0.097 meV per magnetic atom more, and along [0.61 0 1], the hardest, 0.337. The barrier between the first two is K = 0.166 MJ/m³, to within about 0.147 from the k-points and how they are summed. K is too near its error, so which direction is easier isn't settled.", "In meV per magnetic atom, the energy along [1 0 −4] less that along b is made of +0.046 from spin–orbit coupling in second variation with smearing, +0.004 from removing the smearing and +0.047 from the dipolar fields between the atoms (without a sample's shape). Half the change in each element's spin–orbit energy is Mg +0.000, Mn +0.023, Au +0.007. That splits what two elements cause together equally between them, and would add up to the first part if second order were exact. Here the shares add up to +0.029, which is far from it, so they are at best a rough guide to which element causes the anisotropy.", "Orbital moments are means over a site's atoms, projected on orthogonalised (Löwdin) atomic orbitals, in second variation, and positive where parallel to the atom's spin.", "The dipolar part is summed over the spin density of the run without spin–orbit coupling. It leaves out each atom's field on itself, taking an atom to be all the points that lie nearest to it. With touching spheres as the atoms, it would be +0.046 meV per magnetic atom, in place of +0.047.", "In its projected form, r²SCAN sees the spin density only along the direction that is being tested, so a tilt of the spins away from that direction has no exchange field.", "The finest k-mesh has 6,075 points. The directions' energies are summed on it by tetrahedra, which have no smearing but converge more slowly with the k-mesh. The density, the spin and orbital moments and the elements' shares have a Gaussian smearing of 0.1 eV. The PAW data and the cutoff, of 528 eV, are the defaults of the DFT code.", "The remaining notes are on the crystal's structure and ground state.", "Against the structure on which the magnetic orders were first compared, the lowest one's relaxation strains the crystal by up to 1.1% and shifts atoms by up to 0.05 Å."]}, "run_times": {"this_property": ["r²SCAN single point (11 atoms, 225 k-points, spin-polarised): 79 s on 8 vCPUs (Intel Xeon).", "NumPy and SciPy, dipolar sum over the spin density: 8 s on 8 vCPUs (Intel Xeon).", "r²SCAN single point with force-theorem magnetic anisotropy, continued from the converged state, 2 runs (11 atoms, 225 k-points, spin-polarised): 18 min (1,800-point k-mesh for the non-self-consistent bands) and 39 min (6,075-point k-mesh for the non-self-consistent bands) on 8 vCPUs (Intel Xeon).", "Together these used 7.8 vCPU-hours."]}}